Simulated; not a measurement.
{"formula": "Ca3YRh8", "space_group": "R3m", "property": "plasma frequency and Fermi velocity", "method": {"name": "r²SCAN", "program": "The DFT code and BoltzTraP2 26.3.1", "known_error": "In our tests on 28 metals, its plasma frequencies missed the measured ones by 13% in the median and were mostly too high, most of all in the magnets Fe and FeSn, at 1.7 and 2.6 times the measured."}, "notes": ["BoltzTraP2 interpolated the bands from 1794 irreducible k-points. The sums over the Fermi surface are at 300 K, without spin–orbit coupling. The plasma frequency is Drude's, unscreened. All electrons are taken to have one mean free path λ, which isn't calculated. Correlations that make electrons heavier are left out."], "structure": {"cell": {"a": 5.306, "c": 25.948}, "sites": [["Ca", "3a", 0, 0, 0], ["Ca", "3a", 0, 0, 0.1237], ["Ca", "3a", 0, 0, 0.4966], ["Y", "3a", 0, 0, 0.6231], ["Rh", "3a", 0, 0, 0.3109], ["Rh", "3a", 0, 0, 0.8108], ["Rh", "9b", 0.1662, 0.8338, 0.8948], ["Rh", "9b", 0.1672, 0.8328, 0.3934]], "relaxed_in": "r²SCAN", "starting_structure": "a calculated one from the Alexandria database"}, "values": {"plasma_frequency_eV": 4.56, "rms_fermi_velocity_1e5_m_per_s": 3.91, "resistivity_times_mean_free_path_1e-16_ohm_m2": 10.3, "lowest_plasma_frequency_eV": 4.46, "highest_plasma_frequency_eV": 4.61, "resistivity_times_mean_free_path_along_best_axis_1e-16_ohm_m2": 10.0, "resistivity_times_mean_free_path_along_worst_axis_1e-16_ohm_m2": 11.0}, "ground_state": {"method": "r²SCAN", "program": "dft", "energy_above_hull_meV_per_atom": 0, "magnetic_order": "none"}, "notes_on_the_results": {"notes": ["The plasma frequency is 4.61 eV in the ab plane and 4.46 along c, with a root mean square of 4.56. On their own k-mesh, these sums have 0.91 states per eV and atom at the Fermi level.", "The resistivity times λ is 10.0 × 10⁻¹⁶ Ω m² in the ab plane and 11.0 along c, with a harmonic mean of 10.3."]}, "run_times": {"this_property": ["r²SCAN single point with band energies (12 atoms, 256 k-points, bands at 48 k-points): 38 s on 4 vCPUs (AMD EPYC).", "r²SCAN single point with band energies, 9 runs (12 atoms, 256 k-points): from 18 s (bands at 132 k-points) to 56 s (bands at 897 k-points) on 16 vCPUs (AMD EPYC), summing to 6.4 min.", "BoltzTraP2, band interpolation and Boltzmann transport, 5 runs (12 atoms): from 5 s (12 bands, 48 irreducible k-points) to 29 s (12 bands, 1,794 irreducible k-points) on 4 vCPUs, summing to 67 s.", "Together these used 1.8 vCPU-hours."]}}